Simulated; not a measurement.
{"formula": "Sr6Al2Bi", "space_group": "Immm", "property": "Bader charges", "method": {"name": "r²SCAN, with Bader's analysis of an all-electron density by linearised augmented plane waves (LAPW), on the structure that was relaxed by PAW", "program": "The DFT code, after a first analysis in the DFT code", "known_error": "LAPW is used since a first analysis by PAW showed a very flat density between the atoms. There a small change of the density can create, remove or multiply the electrons outside the atoms, and the DFT code warns that even a small error or strain can change an atom's charge by over 1 e. We give no figure for LAPW's own error, and these values are for one functional, one volume and one k-mesh, and for its default basis. A larger basis can still change or remove a faint maximum."}, "notes": ["Sites are numbered by element in the order of the structure's list, and are given only where an element's atoms differ by 0.05 e or more.", "A Bader charge is not an oxidation state: in a salt it's usually smaller, and in an alloy it also counts how the atoms share the space.", "Our own script averages the atoms' charges, and gives any maximum of the density on a bond between two like atoms of a non-metal or metalloid to those atoms.", "Electrons between the atoms, as in an electride, count as an atom's unless the density has a maximum there.", "The values leave out spin–orbit coupling."], "caution": "The crystal's structure or ground state is in some doubt; see the notes after the results.", "structure": {"cell": {"a": 10.646, "b": 11.233, "c": 11.963}, "sites": [["Sr", "8l", 0, 0.2929, 0.2339], ["Sr", "8m", 0.2006, 0, 0.1694], ["Sr", "8n", 0.2705, 0.3184, 0], ["Al", "4g", 0, 0.1296, 0], ["Al", "4i", 0, 0, 0.3911], ["Bi", "2b", 0, 0.5, 0.5], ["Bi", "2d", 0.5, 0, 0.5]], "relaxed_in": "r²SCAN", "starting_structure": "a calculated one from the Alexandria database"}, "values": {"mean_charges_e": {"Sr": 1.1, "Al": -2.0, "Bi": -2.18}, "charges_of_unlike_sites_e": {"Sr1": 0.96, "Sr2": 1.14, "Sr3": 1.21, "Al1": -2.07, "Al2": -1.93, "Bi1": -2.23, "Bi2": -2.13}, "mean_basin_volumes_Å3": {"Sr": 28.5, "Al": 52.0, "Bi": 72.6}, "electrons_outside_the_atoms_per_formula_unit": 0.43}, "ground_state": {"method": "r²SCAN", "program": "dft", "energy_above_hull_meV_per_atom": 90, "magnetic_order": "ferromagnetic"}, "notes_on_the_results": {"notes": ["The density has maxima away from the nuclei, whose 0.43 electrons per formula unit belong to no atom.", "Those maxima are faint: on the way to a nearby nucleus the density falls by at most 0.4%. The charges of a formula unit's atoms add up to the electrons outside the atoms, and so depend on them too.", "No other run in this record confirms LAPW's figures.", "The LAPW run was spin-polarised, and its cell of 18 atoms ended with an absolute magnetisation of 3.69 μB, for the first analysis's 3.68. Its warning lost_moment compares with the moments that it began with.", "The basins leave out 3% of the cell, where the density is under 0.001 electrons per bohr³ or belongs to no atom.", "The remaining notes are on the crystal's structure and ground state.", "DFT often gives a metal weak moments that the real one lacks, so this one's may not be real."]}, "run_times": {"this_property": ["r²SCAN single point with Bader charges (18 atoms, 5×5×5 k-mesh, spin-polarised): 2.1 min on 16 vCPUs (Intel Xeon).", "r²SCAN all-electron LAPW single point with Bader charges (18 atoms, 5×5×5 k-mesh, spin-polarised): 22 min on 4 vCPUs (Intel Xeon).", "Together these used 2.0 vCPU-hours."]}}